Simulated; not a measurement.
{"formula": "C16H14O4S2", "space_group": "P-1", "property": "Bader charges", "method": {"name": "r²SCAN+rVV10, with Bader's analysis of the density", "program": "our DFT code", "known_error": "In our tests on over 100 crystals, our DFT code's and VASP's mean charges of an element differed by 0.01 e in the median, and by about 0.3 e at most, in perchlorates, where our DFT code's match a calculation with all the electrons."}, "notes": ["Sites are numbered by element in the order of the structure's list, and are given only where an element's atoms differ by 0.05 e or more.", "A Bader charge is not an oxidation state: in a salt it's usually smaller, and in an alloy it also counts how the atoms share the space.", "Our own script averages the atoms' charges, and gives any maximum of the density on a bond between two like atoms of a non-metal or metalloid to those atoms.", "The remaining notes are on the crystal's structure and ground state.", "In a crystal of molecules, the gap in r²SCAN+rVV10 was typically 35 to 45% narrower than by G₀W₀ in our tests."], "caution": "The crystal's structure or ground state is in some doubt; see the notes after the results.", "structure": {"cell": {"a": 5.995, "b": 7.199, "c": 17.572, "alpha": 83.83, "beta": 85.39, "gamma": 74.91}, "sites": [["C", "2i", -0.007, 0.0398, 0.3972], ["C", "2i", 0.0314, 0.7612, 0.6166], ["C", "2i", 0.1194, 0.3339, 0.4191], ["C", "2i", 0.0876, 0.6586, 0.1908], ["C", "2i", 0.1464, 0.0483, 0.6372], ["C", "2i", 0.1988, 0.6524, 0.6658], ["C", "2i", 0.2202, 0.2632, 0.0738], ["C", "2i", 0.2921, 0.3117, -0.0008], ["C", "2i", 0.3153, 0.9373, 0.6853], ["C", "2i", 0.3116, 0.8334, 0.9705], ["C", "2i", 0.3417, 0.7387, 0.7002], ["C", "2i", 0.3818, 0.884, 0.8959], ["C", "2i", 0.3836, 0.1638, 0.1262], ["C", "2i", 0.42, 0.2846, 0.5032], ["C", "2i", 0.4021, 0.6776, 0.1033], ["C", "2i", 0.4728, 0.7358, 0.0236], ["H", "2i", 0.0959, 0.3273, 0.8138], ["H", "2i", 0.0376, 0.3008, 0.0918], ["H", "2i", 0.1214, 0.2033, 0.6266], ["H", "2i", 0.1213, 0.953, 0.4351], ["H", "2i", 0.1295, 0.8692, 0.988], ["H", "2i", 0.167, 0.3852, 0.9577], ["H", "2i", 0.1158, 0.7502, 0.2328], ["H", "2i", 0.1772, 0.5092, 0.2071], ["H", "2i", 0.2158, 0.4985, 0.6777], ["H", "2i", 0.2553, 0.961, 0.8552], ["H", "2i", 0.3185, 0.3968, 0.5379], ["H", "2i", 0.4685, 0.6521, 0.7388], ["H", "2i", 0.5343, 0.3437, 0.4618], ["H", "2i", 0.4819, 0.8367, 0.4609], ["O", "2i", 0.1112, 0.5054, 0.4097], ["O", "2i", 0.1711, 0.7204, 0.1157], ["O", "2i", 0.269, 0.2068, 0.464], ["O", "2i", 0.4639, 0.4021, 0.8478], ["S", "2i", 0.2668, 0.1127, 0.2194], ["S", "2i", 0.4746, 0.0755, 0.7246]], "relaxed_in": "r²SCAN+rVV10", "starting_structure": "a measured one from the Crystallography Open Database"}, "values": {"mean_charges_e": {"C": 0.22, "H": 0.07, "O": -1.19, "S": 0.09}, "charges_of_unlike_sites_e": {"C1": -0.01, "C2": -0.02, "C3": 1.62, "C4": 0.4, "C5": -0.02, "C6": -0.03, "C7": -0.02, "C8": -0.02, "C9": -0.21, "C10": -0.02, "C11": 0.0, "C12": 0.01, "C13": -0.2, "C14": 0.43, "C15": 1.62, "C16": 0.0, "H1": 0.08, "H2": 0.06, "H3": 0.11, "H4": 0.09, "H5": 0.08, "H6": 0.09, "H7": 0.06, "H8": 0.06, "H9": 0.07, "H10": 0.08, "H11": 0.06, "H12": 0.1, "H13": 0.06, "H14": 0.06, "O1": -1.23, "O2": -1.16, "O3": -1.16, "O4": -1.23}, "mean_basin_volumes_Å3": {"C": 9.8, "H": 6.2, "O": 16.3, "S": 24.5}}, "ground_state": {"method": "r²SCAN+rVV10", "program": "our DFT code", "energy_above_hull_meV_per_atom": 192, "magnetic_order": "none"}, "notes_on_the_results": {"notes": ["The remaining notes are on the crystal's structure and ground state.", "The crystal's relaxation moved far from the starting structure.", "Its volume ends 6% smaller and its cell's b ends 6% shorter than in the measured structure from which it began. The calculation leaves out thermal and zero-point expansion."]}, "run_times": {"this_property": ["Our DFT code, r²SCAN+rVV10 single point with Bader charges (72 atoms, 60 k-points): 38 s on 16 vCPUs (AMD EPYC)."]}}